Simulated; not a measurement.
{"formula": "Ca3Au2Zn", "space_group": "P4/mmm", "property": "Bader charges", "method": {"name": "r²SCAN, with Bader's analysis of the density", "program": "our DFT code", "known_error": "In our tests on over 100 crystals, our DFT code's and VASP's mean charges of an element differed by 0.01 e in the median, and by about 0.3 e at most, in perchlorates, where our DFT code's match a calculation with all the electrons."}, "notes": ["A Bader charge is not an oxidation state: in a salt it's usually smaller, and in an alloy it also counts how the atoms share the space.", "Our own script averages the atoms' charges, and gives any maximum of the density on a bond between two like atoms of a non-metal or metalloid to those atoms.", "Electrons between the atoms, as in an electride, count as an atom's unless the density has a maximum there.", "The values leave out spin–orbit coupling."], "caution": "The crystal's structure or ground state is in some doubt; see the notes after the results.", "structure": {"cell": {"a": 3.615, "c": 10.901}, "sites": [["Ca", "1a", 0, 0, 0], ["Ca", "2g", 0, 0, 0.3288], ["Au", "2h", 0.5, 0.5, 0.1675], ["Zn", "1d", 0.5, 0.5, 0.5]], "relaxed_in": "r²SCAN", "starting_structure": "a calculated one from the Alexandria database"}, "values": {"mean_charges_e": {"Ca": 1.36, "Au": -1.46, "Zn": -1.15}, "mean_basin_volumes_Å3": {"Ca": 14.3, "Au": 34.0, "Zn": 31.7}}, "ground_state": {"method": "r²SCAN", "program": "our DFT code", "energy_above_hull_meV_per_atom": 62, "magnetic_order": "none"}, "notes_on_the_results": {"notes": ["The remaining notes are on the crystal's structure and ground state.", "Another structure of this formula, one from Alexandria in space group Pnma, lies 41 meV per atom below the crystal.", "Spin–orbit coupling takes the ground state's density of states at the Fermi level from 0.70 to 0.53 per eV per atom. So large a change may come from a sharp peak, and is then unreliable."]}, "run_times": {"this_property": ["Our DFT code, r²SCAN single point with Bader charges (6 atoms, 588 k-points): 33 s on 4 vCPUs (Intel Xeon)."]}}